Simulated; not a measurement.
{"formula": "NbFeAl2", "space_group": "P4/mmm", "property": "Bader charges", "method": {"name": "r²SCAN, with Bader's analysis of the density", "program": "our DFT code", "known_error": "In our tests on over 100 crystals, our DFT code's and VASP's mean charges of an element differed by 0.01 e in the median, and by about 0.3 e at most, in perchlorates, where our DFT code's match a calculation with all the electrons."}, "notes": ["A Bader charge is not an oxidation state: in a salt it's usually smaller, and in an alloy it also counts how the atoms share the space.", "Our own script averages the atoms' charges, and gives any maximum of the density on a bond between two like atoms of a non-metal or metalloid to those atoms.", "Electrons between the atoms, as in an electride, count as an atom's unless the density has a maximum there.", "The remaining notes are on the crystal's structure and ground state.", "r²SCAN puts the magnetic metals Cr, Fe and Co too low in energy beside many of their compounds, so one that has been made can seem unstable, most of all where that element is among its competing phases.", "r²SCAN can give a metal moments that are too large, or that the real one lacks, and can choose the wrong order."], "structure": {"cell": {"a": 2.89, "c": 6.821}, "sites": [["Nb", "1a", 0, 0, 0], ["Fe", "1b", 0, 0, 0.5], ["Al", "2h", 0.5, 0.5, 0.2995]], "relaxed_in": "r²SCAN", "starting_structure": "a calculated one from the Alexandria database"}, "values": {"mean_charges_e": {"Nb": 0.08, "Fe": -2.32, "Al": 1.12}, "mean_basin_volumes_Å3": {"Nb": 18.5, "Fe": 20.0, "Al": 9.3}}, "ground_state": {"method": "r²SCAN", "program": "our DFT code", "energy_above_hull_meV_per_atom": 103, "magnetic_order": "antiferromagnetic"}, "run_times": {"this_property": ["Our DFT code, r²SCAN single point with Bader charges (8 atoms, 720 k-points, spin-polarised): 58 s on 4 vCPUs (AMD EPYC)."]}}